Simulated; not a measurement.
{"formula": "BaFe2Se3", "space_group": "Pmc2_1", "property": "the elastic constants, and the bulk, shear and Young's moduli, in a hybrid", "method": {"name": "small strains in a hybrid, starting from the crystal as relaxed in PBE0", "program": "dft", "run_in": "PBE0", "as_run": ["The DFT code strained the relaxed crystal in PBE0. Its stresses aren't corrected for its coarse k-mesh, since we make no such correction for a magnetic insulator."], "in_general": "The crystal is strained slightly along each independent direction, in the hybrid that relaxed it and its own magnetic order. Each cell's atoms are relaxed on a coarse k-mesh, and r²SCAN's change of stress on a fine one corrects for that, except in a magnetic or correlated insulator, or where a strain nearly closes r²SCAN's gap. The moduli are Hill's means at 0 K. The DFT code relaxes the crystal and each strained cell's atoms, and gives the stresses. Our own scripts combine them and fit the constants."}, "notes": ["The DFT code strained the relaxed crystal in PBE0. Its stresses aren't corrected for its coarse k-mesh, since we make no such correction for a magnetic insulator."], "caution": "Some of these results are doubtful; see the notes after them.", "values": {"bulk_modulus_in_GPa": null, "shear_modulus_in_GPa": null, "Young's_modulus_in_GPa": null}, "structure": {"cell": {"a": 5.434, "b": 9.259, "c": 12.4}, "sites": [["Ba", "2a", 0, 0.2216, 0], ["Ba", "2b", 0.5, 0.2683, 0.3623], ["Fe", "4c", 0.2659, 0.1139, 0.6766], ["Fe", "4c", 0.2671, 0.3995, 0.6993], ["Se", "2a", 0, 0.0631, 0.2682], ["Se", "2a", 0, 0.2754, 0.5687], ["Se", "2a", 0, 0.4884, 0.3348], ["Se", "2b", 0.5, 0.0039, 0.0369], ["Se", "2b", 0.5, 0.2361, 0.8252], ["Se", "2b", 0.5, 0.4162, 0.1054]], "relaxed_in": "PBE0", "starting_structure": "a measured one from the Crystallography Open Database"}, "notes_on_the_results": {"notes": ["Stiffness: a strain of about 1% moves atoms by up to 0.24 Å, too far for the stresses to be taken as linear in it, so there are no reliable elastic constants. The crystal is very soft along that motion, or unstable. Atoms of the site Fe1 move furthest, one of them roughly along b, under the strain ε₂ = +1%, ε₅ = +1.5% (x along a and y in the plane of a and b).", "A linear fit to the stresses all the same gives, in GPa, C₁₁ = 76.5, C₁₂ = 27.6, C₁₃ = 23.2, C₂₂ = 40.5, C₂₃ = 16.9, C₃₃ = 37.1, C₄₄ = 17.3, C₅₅ = 11.1, C₆₆ = 15.7 (atoms relaxed under strains of about 1%, x along a and y in the plane of a and b). Hill's mean of those gives a bulk modulus of 29.9 GPa and a shear modulus of 14.1 GPa. These numbers may be far off, and don't count as results."]}, "run_times": {"this_calculation": ["PBE0 relaxation in a fixed cell for the elastic constants, 7 runs (48 atoms, 3 k-points, spin-polarised): from 1.8 min (4 steps) to 6.8 min (8 steps) on 32 vCPUs, summing to 25 min."]}}